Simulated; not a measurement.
{"formula": "Pd2PtCu", "space_group": "Cmmm", "property": "plasma frequency and Fermi velocity", "method": {"name": "r²SCAN", "program": "The DFT code and BoltzTraP2 26.3.1", "known_error": "In our tests on 28 metals, its plasma frequencies missed the measured ones by 13% in the median and were mostly too high, most of all in the magnets Fe and FeSn, at 1.7 and 2.6 times the measured."}, "notes": ["BoltzTraP2 interpolated the bands from 11034 irreducible k-points. The sums over the Fermi surface are at 300 K, without spin–orbit coupling. The plasma frequency is Drude's, unscreened. All electrons are taken to have one mean free path λ, which isn't calculated. Correlations that make electrons heavier are left out."], "values": {"plasma_frequency_eV": 6.79, "rms_fermi_velocity_1e5_m_per_s": 5.17, "resistivity_times_mean_free_path_1e-16_ohm_m2": 6.2, "lowest_plasma_frequency_eV": 6.3, "highest_plasma_frequency_eV": 7.59, "resistivity_times_mean_free_path_along_best_axis_1e-16_ohm_m2": 5.17, "resistivity_times_mean_free_path_along_worst_axis_1e-16_ohm_m2": 7.57}, "structure": {"cell": {"a": 5.401, "b": 7.736, "c": 2.729}, "sites": [["Pd", "4e", 0.25, 0.25, 0], ["Pt", "2c", 0.5, 0, 0.5], ["Cu", "2d", 0, 0, 0.5]], "relaxed_in": "r²SCAN", "starting_structure": "a calculated one from the Alexandria database"}, "ground_state": {"method": "r²SCAN", "program": "dft", "energy_above_hull_meV_per_atom": 0, "magnetic_order": "none"}, "notes_on_the_results": {"notes": ["The plasma frequency is 7.59 eV along c, 6.42 along a and 6.30 along b, with a root mean square of 6.79. On their own k-mesh, these sums have 0.94 states per eV and atom at the Fermi level.", "The resistivity times λ is 5.17 × 10⁻¹⁶ Ω m² along c, 6.33 along a and 7.57 along b, with a harmonic mean of 6.20."]}, "run_times": {"this_property": ["r²SCAN single point with band energies, 6 runs (4 atoms, 768 k-points): from 11 s (bands at 320 k-points) to 23 s (bands at 553 k-points) on 4 vCPUs (AMD EPYC), summing to 89 s.", "r²SCAN single point with band energies, 11 runs (4 atoms, 768 k-points): from 8 s (bands at 1,577 k-points) to 20 s (bands at 1,576 k-points) on 16 vCPUs, summing to 2.2 min.", "BoltzTraP2, band interpolation and Boltzmann transport, 3 runs (4 atoms, 10 bands): from 23 s (553 irreducible k-points) to 30 s (1,458 irreducible k-points) on 4 vCPUs (AMD EPYC), summing to 77 s.", "BoltzTraP2, band interpolation and Boltzmann transport, 2 runs (4 atoms, 10 bands): 61 s (4,220 irreducible k-points) and 6.5 min (11,034 irreducible k-points) on 32 vCPUs (AMD EPYC).", "Together these used 4.8 vCPU-hours."]}}